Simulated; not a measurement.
{"formula": "YCu3Mn4O12", "space_group": "Im-3", "property": "surface energy and work function", "of": {"face": "(2 1 1)", "terminations": ["O, with YMn (out of YCuMn2) at 0.17 Å, O at 0.34 Å, O at 0.53 Å and O at 1.19 Å beneath it as cut", "O, with CuMn (out of YCuMn2) at 0.67 Å and O at 1.02 Å beneath it as cut"]}, "method": {"name": "r²SCAN on a slab", "program": "dft", "known_error": "In our r²SCAN tests on four faces of Fe and Ni, work functions were 0.25 to 1.0 eV too low, and Fe's mean surface energy matched measurement; other magnets' are untested."}, "notes": ["The slab was started in the crystal's magnetic order, and no other was tried at the face.", "The surface stress is rough: in our test on one face of a metal, it went from 0.8 to 1.9 N/m with the mesh and the thickness.", "The moments are sizes, for each element's outermost atoms, however deep those lie. Each is within a sphere whose radius is about 0.4 of its atom's shortest bond, so a change in that bond at the face changes the value by that alone.", "The cut isn't flat, but goes round some atoms.", "The cut breaks 12.5 Mn–O (1.91 Å), 9.4 Y–O (2.51 Å) and 3.1 Cu–O (1.95 Å) bonds per nm², besides 9.4 Cu–O (2.75 Å) contacts, for the two new faces together.", "The slab's two sides differ, so its energy and stress are their means, and any pair of numbers is in the order of the terminations.", "The slab's atoms weren't shaken in DFT, so any distortion that orders the orbitals at the face may have been missed. In our tests with a U on six faces whose ions have a choice of orbitals, shaking lowered two surface energies, by 12 and 23%.", "The slab is bare and stoichiometric. A learned potential (PET-OMat) chose its cut and starting positions, from which r²SCAN relaxed it, with its middle held. A reconstruction may have been missed, and no other thickness was tried.", "The remaining notes are on the crystal's structure and ground state.", "r²SCAN binds monovalent Cu in oxides too weakly against divalent Cu and the metal, by about 0.1 eV for each Cu atom in our test against measurement. So it makes Cu₂O unstable against CuO and Cu, though the real one is stable.", "Without a U, r²SCAN can turn an insulating oxide or halide with moments into a metal.", "r²SCAN can give a metal moments that are too large, or that the real one lacks, and can choose the wrong order."], "caution": "Some of these results are doubtful; see the notes after them.", "structure": {"cell": {"a": 7.234}, "sites": [["Y", "2a", 0, 0, 0], ["Cu", "6b", 0, 0.5, 0.5], ["Mn", "8c", 0.25, 0.25, 0.25], ["O", "24g", 0, 0.178, 0.298]], "relaxed_in": "r²SCAN", "starting_structure": "a measured one from the Crystallography Open Database", "slab": {"atoms": 80, "thickness_A": 11.8, "surface_cell": {"a": 6.26, "b": 10.23, "gamma": 90.0}}}, "values": {"mean_surface_energy_J_per_m2": 1.56, "work_function_eV": [5.3, 5.7], "mean_tensile_surface_stress_averaged_over_directions_N_per_m": 1.4, "outer_atoms_move_out_from_slab_middle_A": [{"O": 0.01}, {"O": 0.1}], "moment_within_spheres_of_topmost_atoms_μB": [{"Mn": 2.91, "Cu": 0.56}, {"Mn": 2.21, "Cu": 0.54}], "their_moment_within_spheres_in_the_crystal_μB": [{"Mn": 2.71, "Cu": 0.61}, {"Mn": 2.71, "Cu": 0.61}]}, "ground_state": {"method": "r²SCAN", "program": "dft", "energy_above_hull_meV_per_atom": 4, "magnetic_order": "ferrimagnetic"}, "notes_on_the_results": {"notes": ["Relaxing forms new Cu–O bonds of 1.99 Å in place of severed ones.", "It moves O atoms by up to 1.2 Å, so the values are of a face that has rearranged, and may no longer end as it was cut.", "In r²SCAN+U (U = 1.7 eV on Mn) the crystal is a metal. Here it's relaxed and cut without the U, which our slabs keep only for closed shells, or for magnets with a clear gap. The slab's d or f electrons may still have settled in other orbitals than the crystal's, which isn't checked directly."]}, "run_times": {"this_property": ["The learned potential PET-OMat, first guess at the structure, which DFT may not use (20 atoms): 10 s on 4 vCPUs (AMD EPYC).", "The learned potential PET-OMat, screening and relaxations of candidate slabs, 4 runs: from 78 s (at most 96 atoms, 1 face) to 2.5 min (at most 140 atoms, 4 faces) on 16 vCPUs (AMD EPYC), summing to 7.5 min.", "r²SCAN relaxation in a fixed cell, 3 runs (spin-polarised, cell with vacuum): from 2.1 min (40 atoms, 36 k-points, 7 steps) to 12 min (80 atoms, 24 k-points, 12 steps) on 16 vCPUs (AMD EPYC), summing to 21 min.", "r²SCAN single point, 6 runs (spin-polarised): from 2.3 min (20 atoms, 1,053 k-points) to 10 min (80 atoms, 54 k-points, cell with vacuum) on 16 vCPUs (AMD EPYC), summing to 26 min.", "Together these used 15 vCPU-hours.", "These runs were for 3 cuts of its faces together."]}}